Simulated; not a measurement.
{"formula": "LaIr3", "space_group": "R-3m", "property": "surface energy and work function", "of": {"face": "(0 0 0 1)", "termination": "half a plane of Ir, with La at 0.72 Å beneath it as cut"}, "method": {"name": "r²SCAN on a slab", "program": "dft", "known_error": "In our r²SCAN tests, work functions were 0.2 eV too low on average and up to 0.7 (37 faces of 16 crystals), and five elements' mean surface energies within 21% of measurement; compounds' are untested."}, "notes": ["The surface stress is rough: in our test on one face of a metal, it went from 0.8 to 1.9 N/m with the mesh and the thickness.", "The cut leaves half of one plane on each side, and a face that ends in a whole plane can have very different values.", "The cut breaks 35.8 La–Ir (3.19 to 3.41 Å), 11.9 Ir–Ir (2.77 Å) and 11.9 La–La (3.43 Å) bonds per nm², for the two new faces together.", "The slab is bare and stoichiometric. A learned potential (PET-OMat) chose its cut and starting positions, from which r²SCAN relaxed it, with its middle held. A reconstruction may have been missed, and no other thickness was tried.", "The values leave out spin–orbit coupling."], "values": {"surface_energy_J_per_m2": 1.71, "work_function_eV": 2.68, "tensile_surface_stress_averaged_over_directions_N_per_m": 3.7, "outer_atoms_move_out_from_slab_middle_A": {"Ir": -0.15}}, "structure": {"cell": {"a": 5.388, "c": 26.555}, "sites": [["La", "3a", 0, 0, 0], ["La", "6c", 0, 0, 0.1395], ["Ir", "3b", 0, 0, 0.5], ["Ir", "6c", 0, 0, 0.3313], ["Ir", "18h", 0.164, 0.836, 0.4133]], "relaxed_in": "r²SCAN", "starting_structure": "a calculated one from the Materials Project", "slab": {"atoms": 48, "thickness_A": 17.7, "surface_cell": {"a": 5.39, "b": 9.33, "gamma": 90.0}}}, "ground_state": {"method": "r²SCAN", "program": "dft", "energy_above_hull_meV_per_atom": 4, "magnetic_order": "none"}, "notes_on_the_results": {"notes": ["Another cut of this face gives 1.73 J/m², as the mean of its two sides."]}, "run_times": {"this_property": ["The learned potential PET-OMat, first guess at the structure, which DFT may not use (12 atoms): 8 s on 4 vCPUs (Intel Xeon).", "The learned potential PET-OMat, screening and relaxations of candidate slabs, 3 runs (at most 112 atoms): from 83 s (1 face) to 9.1 min (13 faces) on 16 vCPUs (AMD EPYC), summing to 12 min.", "r²SCAN relaxation in a fixed cell (24 atoms, 49 k-points, cell with vacuum, 5 steps): 4.3 min on 4 vCPUs (AMD EPYC 7R13).", "r²SCAN relaxation in a fixed cell, 3 runs (cell with vacuum): from 44 s (36 atoms, 28 k-points, 7 steps) to 7.2 min (72 atoms, 21 k-points, 6 steps) on 16 vCPUs (Intel Xeon), summing to 9.1 min.", "r²SCAN single point, 6 runs: from 2.6 min (12 atoms, 968 k-points) to 15 min (24 atoms, 528 k-points) on 4 vCPUs (Intel Xeon), summing to 32 min.", "r²SCAN single point, 2 runs: 1.9 min (24 atoms, 660 k-points) and 3.0 min (72 atoms, 44 k-points, cell with vacuum) on 16 vCPUs.", "r²SCAN relaxation in a fixed cell (36 atoms, 28 k-points, cell with vacuum, 6 steps): 1.7 min on 16 vCPUs (AMD EPYC).", "r²SCAN single point, 2 runs: 63 s (12 atoms, 990 k-points) and 2.2 min (36 atoms, 66 k-points, cell with vacuum) on 16 vCPUs (AMD EPYC).", "Together these used 11 vCPU-hours.", "These runs were for 5 cuts of its faces together."]}}